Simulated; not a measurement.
{"material": "amorphous La₄₀Al₃₈Ge₂₂ oxide", "nominal_atomic_percent": {"Al": 14.56, "Ge": 8.43, "La": 15.33, "O": 61.69}, "how_its_cells_were_made": "The learned potential PET-MAD-S 1.6 cooled 6 melts of about 100 atoms (starting temperature 3500 to 4400 K) at 77 to 96 K/ps, with its pressure corrected to DFT's, to 45% of their starting temperature, and then to 300 K in a few ps. VASP, in r²SCAN+rVV10 without spin, then relaxed each glass's atoms and volume at 0 K. Springs kept the hot anions from pairing. So fast a quench leaves more disorder than a real glass has, and the composition may really crystallise or unmix.", "cells": 6, "density": {"method": "The volume that VASP's r²SCAN+rVV10 gave after the learned potential's quench.", "known_error": "It was 4% from the measured density (root mean square) in 45 oxide glasses and dense films.", "g_per_cm3": 4.83}, "thermal_conductivity": {"method": "Calculated by the harmonic theory of Allen and Feldman, in r²SCAN+rVV10 without spin, by our plane-wave PAW DFT code. That relaxed each cell's atoms again at its volume, to 0.003 eV/Å, and found its force constants by perturbation theory, at 500 eV and Γ. They were interpolated to 4×4×4 wavevectors, with the long-ranged forces of the Born charges. A mode's diffusivity sums its couplings to the others by the heat flux, and we gave that sum's delta function a Gaussian's standard deviation of 1.1 meV, which is four spacings of the lower half of the modes. The modes have Bose–Einstein statistics, and the structure is frozen at every temperature. Anharmonicity, the long free paths of sound waves, any electrons' heat and a film's interfaces are left out.", "known_error": "It usually reads low, and it failed its check on films. For about 55 bulk oxide glasses at room temperature, it gave a median 0.8 of the measured value, and 0.65 to 1.1 for eight in ten. About a quarter of those were measured as diffusivities, which we multiplied by our own heat capacities. For 19 oxide and nitride films the median was 0.8 too, but that range was 0.5 to 1.6, and it predicted the changes between one laboratory's films no better than assuming none. In–Zn and In–Ga–Zn oxides read 0.45 to 0.75, and no oxide of Hf or Zr could be checked. Other temperatures are nearly unchecked, and the cold values can be much lower still, as Si₃N₄'s was at 100 K.", "numerical_tests": "In tests on three to fourteen oxide cells each, other k-points, a higher cutoff or HSE06 moved the value at 300 K by under 2%. Twice the atoms moved Al₂O₃'s by 2%, and SiO₂'s by −1 ± 8%. VASP's force constants, with our own sum, agreed within 3% in two cells.", "at_300_k_w_per_m_k": 0.697, "its_standard_error_over_the_cells": 0.009, "by_cell_at_300_k_w_per_m_k": {"1": 0.668, "2": 0.707, "3": 0.706, "4": 0.677, "5": 0.696, "6": 0.731}, "thermal_diffusivity_at_300_k_mm2_per_s": 0.324, "by_temperature_w_per_m_k": {"100 K": 0.369, "150 K": 0.499, "200 K": 0.589, "250 K": 0.652, "300 K": 0.697, "400 K": 0.754, "500 K": 0.787, "600 K": 0.806}}, "minimum_thermal_conductivity": {"method": "Cahill and Pohl's formula, for comparison, with the speeds of sound from Voigt's averages of VASP's r²SCAN+rVV10 elastic constants. For those a learned potential proposed how the ions follow a strain.", "known_error": "For about 75 oxides and nitrides, the value at 300 K was a median 1.0 times the measured one, and 0.7 to 1.6 for eight in ten. Such cells' Young's moduli average about a fifth under the measured ones, so the speeds are probably a tenth low.", "longitudinal_and_transverse_speeds_km_per_s": [5.01, 2.65], "at_300_k_w_per_m_k": 0.88, "at_high_temperature_w_per_m_k": 0.98}, "thermodynamics": {"method": "Our harmonic sums over the same r²SCAN+rVV10 modes of our DFT code, at constant volume.", "known_error": "They weren't checked against measurements. They leave out anharmonicity, expansion, the glass transition and the configurational entropy.", "heat_capacity_j_per_g_k": {"100 K": 0.192, "150 K": 0.282, "200 K": 0.351, "250 K": 0.405, "300 K": 0.445, "400 K": 0.5, "500 K": 0.532, "600 K": 0.552}, "vibrational_entropy_at_300_k_j_per_k_and_mole_of_atoms": 19.9, "zero_point_energy_mev_per_atom": 72.1}, "vibrations": {"method": "Our sums over the same harmonic r²SCAN+rVV10 modes and Allen–Feldman diffusivities of our DFT code, with the cells pooled. A participation ratio is 1 where all atoms share a mode's energy equally.", "known_error": "They weren't checked against measurements. In four cells of various glasses, VASP's wavenumbers agreed within about 5 cm⁻¹ (root mean square). So small a cell describes the lowest band poorly, and overstates a localised mode's participation ratio.", "columns": ["per cent of the modes", "their mean diffusivity in mm²/s", "per cent of the conductivity at 300 K", "their mean participation ratio at Γ", "per cent of the infrared intensity at Γ, by the Born charges of every cell"], "by_wavenumber_per_cm": {"0 to 50": [2.1, 0.727, 6.4, 0.17, 0.1], "50 to 100": [8.2, 0.496, 16.8, 0.22, 1.5], "100 to 150": [9.5, 0.403, 15.6, 0.3, 2.9], "150 to 200": [8.8, 0.319, 11.2, 0.41, 5.5], "200 to 250": [8.2, 0.284, 8.9, 0.43, 5.5], "250 to 300": [7.7, 0.285, 8.0, 0.4, 5.7], "300 to 350": [7.7, 0.3, 8.0, 0.39, 8.1], "350 to 400": [6.9, 0.328, 7.3, 0.4, 8.7], "400 to 450": [5.7, 0.328, 5.6, 0.37, 6.1], "450 to 500": [4.4, 0.277, 3.4, 0.31, 4.8], "500 to 550": [4.0, 0.208, 2.1, 0.24, 4.7], "550 to 600": [3.3, 0.167, 1.3, 0.2, 4.0], "600 to 650": [3.2, 0.148, 1.0, 0.18, 6.5], "650 to 700": [3.4, 0.129, 0.8, 0.16, 6.8], "700 to 750": [4.3, 0.142, 1.0, 0.15, 9.7], "750 to 800": [5.0, 0.178, 1.3, 0.16, 8.9], "800 to 850": [3.7, 0.176, 0.8, 0.14, 5.0], "850 to 900": [2.5, 0.139, 0.4, 0.08, 3.6], "900 to 950": [0.9, 0.071, 0.1, 0.03, 1.3], "950 to 1000": [0.4, 0.036, 0.0, 0.02, 0.7]}}, "dielectric_response": {"method": "Perturbation theory in r²SCAN+rVV10 by our DFT code, on a shifted 2×2×2 mesh, with the ions' part from the harmonic modes at Γ. One soft mode can dominate that part in a cell, so these are medians over every cell.", "known_error": "These weren't themselves checked against measurements. In 356 oxide cells both constants were a median 2% above those of a method in VASP, whose static constant erred by about 25% against measured oxides. That one was 1.6 to 1.8 times too high for five of nine films with much La or Zr, and only 0.4 to 0.6 of the four highest measured constants, those of Nb₂O₅, SrTa₂O₆, LaLuO₃ and a bismuth borate.", "electronic_dielectric_constant": 3.38, "static_dielectric_constant": 13.5, "mean_born_charges_e": {"Al": 2.68, "Ge": 3.23, "La": 4.01, "O": -2.07}}, "run_times": ["r²SCAN+rVV10 relaxation, perturbation theory with a field and Allen–Feldman sums in our DFT code, 6 runs (99 to 102 atoms): 558 to 929 s each on 16 vCPUs (AMD EPYC)."]}